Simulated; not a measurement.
{"formula": "Ta5N6", "space_group": "P6_3/mcm", "property": "surface energy and work function", "of": {"face": "(0 0 0 1)", "termination": "half a plane of Ta, with 3 N at 1.27 Å beneath it as cut"}, "method": {"name": "r²SCAN on a slab", "program": "dft", "known_error": "In our r²SCAN tests, work functions were 0.2 eV too low on average and up to 0.7 (37 faces of 16 crystals), and five elements' mean surface energies within 21% of measurement; compounds' are untested."}, "notes": ["The surface stress is rough: in our test on one face of a metal, it went from 0.8 to 1.9 N/m with the mesh and the thickness.", "The cut leaves half of one plane on each side, and a face that ends in a whole plane can have very different values.", "The cut breaks 38.7 Ta–Ta (2.99 to 3.14 Å) and 25.8 Ta–N (2.13 Å) bonds per nm², for the two new faces together.", "The slab is bare and stoichiometric. A learned potential (PET-OMat) chose its cut and starting positions, from which r²SCAN relaxed it. A reconstruction may have been missed, and no other thickness was tried.", "The values leave out spin–orbit coupling."], "structure": {"cell": {"a": 5.185, "c": 10.421}, "sites": [["Ta", "4d", "1/3", "2/3", 0], ["Ta", "6g", 0.3241, 0, 0.25], ["N", "12k", 0.3415, 0, 0.6214]], "relaxed_in": "r²SCAN", "starting_structure": "a measured one from the Crystallography Open Database", "slab": {"atoms": 22, "thickness_A": 10.4, "surface_cell": {"a": 5.19, "b": 5.19, "gamma": 120.0}}}, "values": {"surface_energy_J_per_m2": 2.4, "work_function_eV": 3.8, "tensile_surface_stress_averaged_over_directions_N_per_m": -0.6, "outer_atoms_move_out_from_slab_middle_A": {"Ta": -0.37}}, "ground_state": {"method": "r²SCAN", "program": "dft", "energy_above_hull_meV_per_atom": 18, "magnetic_order": "none"}, "run_times": {"this_property": ["The learned potential PET-OMat, first guess at the structure, which DFT may not use (22 atoms): 8 s on 4 vCPUs (AMD EPYC).", "The learned potential PET-OMat, screening and relaxations of candidate slabs, 4 runs: from 34 s (at most 112 atoms, 1 face) to 2.5 min (at most 200 atoms, 3 faces) on 16 vCPUs, summing to 6.2 min.", "r²SCAN relaxation in a fixed cell, 3 runs (66 atoms, cell with vacuum): from 4.9 min (21 k-points, 8 steps) to 6.7 min (28 k-points, 8 steps) on 16 vCPUs (AMD EPYC), summing to 18 min.", "r²SCAN relaxation in a fixed cell (22 atoms, 49 k-points, cell with vacuum, 7 steps): 8 s on one H100 GPU.", "r²SCAN single point, 2 runs: 9 s (66 atoms, 44 k-points, cell with vacuum) and 14 s (22 atoms, 880 k-points) on one H100 GPU.", "r²SCAN single point, 4 runs: from 9 s (22 atoms, 121 k-points, cell with vacuum) to 4.4 min (66 atoms, 66 k-points, cell with vacuum) on 16 vCPUs, summing to 8.6 min.", "r²SCAN single point (22 atoms, 847 k-points): 27 s on 4 vCPUs (AMD EPYC).", "Together these used 8.8 vCPU-hours and 31 s of an H100.", "These runs were for 4 cuts of its faces together."]}}